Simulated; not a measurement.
{"material": "amorphous Ca₀.₈Hf₀.₂O₁.₂ on SiGe₃", "family": "amorphous insulators on silicon, germanium and other cubic channels", "design": {"channel": "SiGe3", "host": "Ca", "guest": "Hf", "share": 0.2, "nitrogen": 0}, "what": "one periodic stack of amorphous Ca₀.₈Hf₀.₂O₁.₂ and SiGe₃(001), with two interfaces", "formula": "Ca48Hf12Ge64O88Si24", "method": "A stack is periodic, with two abrupt interfaces on SiGe₃(001), and has no native oxide, interlayer, hydrogen or fixed charge. The insulator has just enough extra anions to take the electrons of the faces' cut bonds. The channel is an unstrained, ordered cell of eight atoms, and not a random alloy. The insulator was melted and quenched between the faces by the learned potential PET-MAD, with every mass set to 25 u, under restraints that keep the channel whole, its back bonds free of anions, the anions apart and the film unpolarised. Then r²SCAN relaxed it for up to about eight steps at one k-point, with the channel's inner planes held, and lined up the two sides by the potentials at their atoms. The insulator's edges are medians over 6 cells of the glass alone, which PET-MAD quenched and r²SCAN relaxed. They are from PBE0 with 1/ε∞ of exact exchange, in one snapshot of PET-MAD's zero-point and 300 K vibrations. The channel's edges are HSE06's at r²SCAN's lattice, with the valence edge raised as spin–orbit coupling raises r²SCAN's. The code is our DFT code, but for the channel's lattice and spin–orbit shift and the glass's ε∞, which are VASP's.", "check_against_measurements": {"summary": "This method failed its check, against internal photoemission from one group on 12 channels and photoemission from seven groups on silicon. Between channels, a change in the insulator's conduction edge over the channel's valence edge was 0.68 eV off (root mean square), where 0.5 was allowed and predicting no change gives 0.70. A change of insulator was 0.69 eV off for electrons, against 0.64, and 0.87 for holes, against 0.92. Without silica, both were about twice as far off as predicting no change. Against internal photoemission, the conduction edges of insulators other than silica lay 0.5 eV too low on silicon, on average, and 0.5 eV too high on germanium. Barriers for holes were 0.7 eV too high on average, and Al₂O₃'s and HfO₂'s on silicon 0.9 to 2.3 eV too high. Nine of the alloy channels weren't compared, SiGe among them. The channel's gap, which the barrier for electrons subtracts, is unchecked, as are the density, the permittivity and the bonds.", "properties": {}}, "caveats": ["The potential feels no long-range field, and it sets where the ions near the interface end up, and so the interface's dipole. Melting eight pairs again in r²SCAN moved their mean barriers by up to 0.7 eV, and the standard errors leave that out.", "A stack has a gap if r²SCAN gives it over 0.3 eV at its one k-point. The others are averaged in, and the mean is unsound if they are the majority.", "By our own rule, a cell is partly crystallised if its cations' strongest Bragg peak is over half a perfect crystal's. Glassy ones have 0.15 to 0.4 of it, and some lie between.", "The hybrid's gaps of these glasses can miss those of real films by about 2 eV either way. Silica's is 9.9 eV against a measured 8.9 (Afanas'ev and Stesmans, 2000)."], "this_stack": {"electron_barrier_ev": 2.61, "hole_barrier_ev": 1.797, "r2scan_gap_at_one_k_point_ev": 0.783}, "mean_of_all_stacks": {"electron_barrier_ev": 2.04, "hole_barrier_ev": 2.367, "percent_with_a_gap": 100.0}, "partly_crystallised": false, "strongest_bragg_peak_of_the_cations": 0.217, "mean_atom_of_the_channel_faces": {"bonds_to_insulator_anions": 2.0, "bonds_to_insulator_cations": 0.0, "bonds_along_the_face": 0.0, "share_with_under_four_bonds": 0.062}, "largest_force_left_ev_angstrom": 0.106, "quench_ps": 13.8, "structure_from_learned_potential": {"lattice_angstrom": [[11.229, 0.0, 0.0], [0.0, 11.229, 0.0], [0.0, 0.0, 34.295]], "sites_fractional": [["Ge", 0.9756, 0.9784, 0.4125], ["Ge", 0.278, 0.2625, 0.4009], ["Ge", 0.0104, 0.4834, 0.4085], ["Ge", 0.2765, 0.7634, 0.4038], ["Ge", 0.484, 0.998, 0.405], ["Ge", 0.7729, 0.2742, 0.4161], ["Ge", 0.4863, 0.479, 0.4133], ["Ge", 0.7618, 0.766, 0.4115], ["Ge", 0.378, 0.122, 0.3603], ["Ge", 0.385, 0.6161, 0.3668], ["Ge", 0.8677, 0.1241, 0.3716], ["Ge", 0.8787, 0.625, 0.3718], ["Si", 0.133, 0.375, 0.364], ["Si", 0.1261, 0.88, 0.3695], ["Si", 0.6342, 0.3792, 0.3723], ["Si", 0.6324, 0.8822, 0.3693], ["Si", 0.244, 0.9977, 0.3264], ["Si", 0.2519, 0.5017, 0.3265], ["Si", 0.7498, 0.0024, 0.3283], ["Si", 0.7517, 0.502, 0.3301], ["Ge", 0.9998, 0.2468, 0.3286], ["Ge", 0.0029, 0.7511, 0.3294], ["Ge", 0.5112, 0.2572, 0.3277], ["Ge", 0.5077, 0.754, 0.3286], ["Ge", 0.1264, 0.1236, 0.2865], ["Ge", 0.3736, 0.3764, 0.2865], ["Ge", 0.1264, 0.6236, 0.2865], ["Ge", 0.3736, 0.8764, 0.2865], ["Ge", 0.6264, 0.1236, 0.2865], ["Ge", 0.8736, 0.3764, 0.2865], ["Ge", 0.6264, 0.6236, 0.2865], ["Ge", 0.8736, 0.8764, 0.2865], ["Ge", 0.0014, 0.9986, 0.2447], ["Ge", 0.2486, 0.2514, 0.2447], ["Ge", 0.0014, 0.4986, 0.2447], ["Ge", 0.2486, 0.7514, 0.2447], ["Ge", 0.5014, 0.9986, 0.2447], ["Ge", 0.7486, 0.2514, 0.2447], ["Ge", 0.5014, 0.4986, 0.2447], ["Ge", 0.7486, 0.7514, 0.2447], ["Ge", 0.3736, 0.1236, 0.2037], ["Ge", 0.3736, 0.6236, 0.2037], ["Ge", 0.8736, 0.1236, 0.2037], ["Ge", 0.8736, 0.6236, 0.2037], ["Si", 0.1264, 0.3764, 0.2037], ["Si", 0.1264, 0.8764, 0.2037], ["Si", 0.6264, 0.3764, 0.2037], ["Si", 0.6264, 0.8764, 0.2037], ["Si", 0.2486, 0.9986, 0.1637], ["Si", 0.2486, 0.4986, 0.1637], ["Si", 0.7486, 0.9986, 0.1637], ["Si", 0.7486, 0.4986, 0.1637], ["Ge", 0.0014, 0.2514, 0.1637], ["Ge", 0.0014, 0.7514, 0.1637], ["Ge", 0.5014, 0.2514, 0.1637], ["Ge", 0.5014, 0.7514, 0.1637], ["Ge", 0.1264, 0.1236, 0.1228], ["Ge", 0.3736, 0.3764, 0.1228], ["Ge", 0.1264, 0.6236, 0.1228], ["Ge", 0.3736, 0.8764, 0.1228], ["Ge", 0.6264, 0.1236, 0.1228], ["Ge", 0.8736, 0.3764, 0.1228], ["Ge", 0.6264, 0.6236, 0.1228], ["Ge", 0.8736, 0.8764, 0.1228], ["Ge", 0.0064, 0.9932, 0.0777], ["Ge", 0.257, 0.2445, 0.0789], ["Ge", 0.0019, 0.4957, 0.0793], ["Ge", 0.2482, 0.7485, 0.0825], ["Ge", 0.5026, 0.0005, 0.0777], ["Ge", 0.7527, 0.2526, 0.0791], ["Ge", 0.5021, 0.4988, 0.0801], ["Ge", 0.749, 0.7529, 0.0771], ["Ge", 0.3743, 0.1186, 0.0312], ["Ge", 0.3798, 0.6326, 0.0407], ["Ge", 0.8794, 0.127, 0.0366], ["Ge", 0.8767, 0.6205, 0.0363], ["Si", 0.139, 0.3749, 0.0401], ["Si", 0.1499, 0.8758, 0.0376], ["Si", 0.6318, 0.3839, 0.0385], ["Si", 0.6276, 0.8834, 0.0338], ["Si", 0.2555, 0.0749, 0.9711], ["Si", 0.2477, 0.5158, 0.0019], ["Si", 0.7405, 0.0271, 0.9933], ["Si", 0.7402, 0.5079, 0.994], ["Ge", 0.0285, 0.2416, 0.996], ["Ge", 0.0356, 0.7281, 0.9991], ["Ge", 0.5315, 0.2422, 0.9954], ["Ge", 0.4312, 0.8203, 0.0052], ["O", 0.6822, 0.7043, 0.4497], ["O", 0.5144, 0.3007, 0.9483], ["O", 0.7759, 0.3751, 0.8771], ["Ca", 0.278, 0.555, 0.8615], ["Ca", 0.85, 0.0003, 0.594], ["O", 0.998, 0.2963, 0.9492], ["Hf", 0.306, 0.8275, 0.9091], ["Hf", 0.906, 0.5969, 0.5564], ["O", 0.8785, 0.6478, 0.5003], ["O", 0.3027, 0.7539, 0.7188], ["Ca", 0.5214, 0.0721, 0.9105], ["O", 0.9534, 0.5647, 0.9002], ["Ca", 0.6854, 0.9284, 0.6859], ["O", 0.8202, 0.8555, 0.6426], ["Ca", 0.7672, 0.8222, 0.5171], ["O", 0.7773, 0.2364, 0.7842], ["Ca", 0.8113, 0.4076, 0.8116], ["O", 0.3634, 0.6044, 0.8049], ["Hf", 0.3704, 0.3163, 0.9084], ["O", 0.7925, 0.4122, 0.9624], ["O", 0.7256, 0.7837, 0.73], ["O", 0.4966, 0.0917, 0.4451], ["Hf", 0.7963, 0.0037, 0.8722], ["Hf", 0.7239, 0.7489, 0.6055], ["O", 0.1432, 0.8761, 0.8829], ["Ca", 0.8332, 0.2411, 0.5374], ["O", 0.0575, 0.0142, 0.5774], ["O", 0.4472, 0.4624, 0.8877], ["Ca", 0.989, 0.746, 0.6372], ["O", 0.228, 0.1845, 0.442], ["O", 0.3888, 0.9549, 0.8795], ["O", 0.8102, 0.984, 0.9539], ["O", 0.5507, 0.5965, 0.7236], ["O", 0.534, 0.4339, 0.6021], ["O", 0.6606, 0.8923, 0.8859], ["Ca", 0.3496, 0.0666, 0.8226], ["O", 0.3663, 0.6767, 0.5294], ["Ca", 0.1048, 0.464, 0.9331], ["O", 0.3556, 0.8649, 0.7926], ["O", 0.0339, 0.0477, 0.4553], ["O", 0.3295, 0.9287, 0.5925], ["O", 0.0999, 0.8334, 0.7754], ["O", 0.6949, 0.6307, 0.8834], ["O", 0.5547, 0.7294, 0.623], ["O", 0.8258, 0.4371, 0.5434], ["O", 0.0188, 0.6538, 0.6932], ["Ca", 0.4212, 0.4775, 0.7565], ["O", 0.2404, 0.9434, 0.9533], ["Ca", 0.2127, 0.7452, 0.5683], ["O", 0.4942, 0.9299, 0.6943], ["O", 0.0939, 0.4898, 0.4524], ["Hf", 0.6986, 0.6249, 0.7576], ["Ca", 0.6398, 0.0778, 0.4908], ["Ca", 0.7408, 0.0549, 0.7667], ["O", 0.682, 0.6037, 0.9627], ["Ca", 0.0549, 0.2672, 0.4614], ["O", 0.1968, 0.6632, 0.9127], ["Hf", 0.0221, 0.0268, 0.5184], ["O", 0.3051, 0.4616, 0.9623], ["Ca", 0.81, 0.2327, 0.9252], ["Ca", 0.6008, 0.2394, 0.8283], ["O", 0.8447, 0.5917, 0.6156], ["Ca", 0.0798, 0.2451, 0.8522], ["O", 0.695, 0.12, 0.7053], ["Ca", 0.1553, 0.0099, 0.7456], ["Ca", 0.0613, 0.6822, 0.4836], ["O", 0.8224, 0.956, 0.8186], ["O", 0.9055, 0.3666, 0.4243], ["O", 0.509, 0.1472, 0.5364], ["Ca", 0.9235, 0.8157, 0.7446], ["Hf", 0.0506, 0.7179, 0.8858], ["Ca", 0.0282, 0.9694, 0.9329], ["Ca", 0.7333, 0.4045, 0.6069], ["Hf", 0.2259, 0.0635, 0.5789], ["O", 0.905, 0.8357, 0.8831], ["O", 0.2875, 0.4887, 0.6749], ["O", 0.4761, 0.3294, 0.7151], ["O", 0.6894, 0.8991, 0.5767], ["Ca", 0.4993, 0.6077, 0.5744], ["O", 0.7327, 0.3811, 0.6698], ["Ca", 0.2077, 0.2957, 0.6839], ["Ca", 0.4874, 0.7468, 0.4761], ["Hf", 0.243, 0.7271, 0.7828], ["O", 0.8592, 0.6676, 0.79], ["O", 0.4303, 0.2106, 0.8672], ["Ca", 0.0192, 0.549, 0.7833], ["Ca", 0.6718, 0.3281, 0.7332], ["O", 0.2098, 0.3673, 0.8867], ["O", 0.1, 0.8673, 0.5078], ["Ca", 0.8366, 0.2079, 0.6691], ["O", 0.5041, 0.5348, 0.4611], ["O", 0.4328, 0.7859, 0.9543], ["Ca", 0.4319, 0.2914, 0.576], ["O", 0.9485, 0.0238, 0.74], ["Ca", 0.3064, 0.5262, 0.4885], ["O", 0.6094, 0.7195, 0.8008], ["Ca", 0.1408, 0.358, 0.5576], ["Ca", 0.491, 0.7992, 0.7438], ["Ca", 0.3822, 0.8319, 0.6541], ["O", 0.2371, 0.0715, 0.5215], ["O", 0.8765, 0.8655, 0.4322], ["O", 0.8111, 0.487, 0.7448], ["O", 0.1294, 0.5958, 0.9884], ["O", 0.8151, 0.2012, 0.6007], ["Ca", 0.5106, 0.4687, 0.6705], ["O", 0.9496, 0.0951, 0.8848], ["Hf", 0.1995, 0.6303, 0.6929], ["Ca", 0.4761, 0.5934, 0.936], ["O", 0.0067, 0.3656, 0.8069], ["Ca", 0.235, 0.9526, 0.4684], ["O", 0.1482, 0.1052, 0.808], ["O", 0.0022, 0.3098, 0.6958], ["O", 0.5275, 0.097, 0.7882], ["O", 0.9027, 0.774, 0.5712], ["Ca", 0.7608, 0.7897, 0.9334], ["O", 0.5787, 0.8943, 0.5015], ["O", 0.6865, 0.6519, 0.5516], ["O", 0.187, 0.5773, 0.7503], ["O", 0.3743, 0.3683, 0.4265], ["O", 0.248, 0.2267, 0.5989], ["O", 0.9848, 0.7728, 0.9526], ["O", 0.6432, 0.1269, 0.9766], ["O", 0.3103, 0.3662, 0.5256], ["Ca", 0.5104, 0.9503, 0.5598], ["O", 0.6878, 0.1393, 0.8802], ["O", 0.3203, 0.1612, 0.9409], ["O", 0.4124, 0.709, 0.8808], ["O", 0.3845, 0.8776, 0.4232], ["O", 0.1198, 0.6651, 0.8336], ["O", 0.0286, 0.2162, 0.5218], ["Ca", 0.3753, 0.2085, 0.4898], ["O", 0.6094, 0.4503, 0.7933], ["O", 0.2424, 0.7193, 0.4515], ["Ca", 0.0393, 0.9514, 0.828], ["Ca", 0.8974, 0.4849, 0.6874], ["O", 0.7403, 0.2445, 0.4648], ["Ca", 0.4654, 0.1224, 0.7216], ["Hf", 0.7896, 0.5111, 0.9099], ["O", 0.0838, 0.5739, 0.5483], ["Ca", 0.9744, 0.2266, 0.7589], ["Ca", 0.5031, 0.841, 0.8418], ["O", 0.8481, 0.0258, 0.5219], ["O", 0.2638, 0.1304, 0.7101], ["Ca", 0.773, 0.7587, 0.8374], ["Ca", 0.7158, 0.5384, 0.4938], ["O", 0.116, 0.1107, 0.9806], ["Ca", 0.5404, 0.5686, 0.8404], ["O", 0.1992, 0.7243, 0.6365]]}, "structure_after_r2scan": {"lattice_angstrom": [[11.229, 0.0, 0.0], [0.0, 11.229, 0.0], [0.0, 0.0, 34.295]], "sites_fractional": [["Ge", 0.9742, 0.9748, 0.4127], ["Ge", 0.2726, 0.2616, 0.4021], ["Ge", 0.0026, 0.4806, 0.4087], ["Ge", 0.2711, 0.7657, 0.4045], ["Ge", 0.4775, 0.9976, 0.4064], ["Ge", 0.7691, 0.2712, 0.4164], ["Ge", 0.4778, 0.4789, 0.4146], ["Ge", 0.7581, 0.7657, 0.4131], ["Ge", 0.375, 0.1227, 0.3611], ["Ge", 0.3797, 0.6171, 0.3679], ["Ge", 0.8646, 0.1209, 0.372], ["Ge", 0.8724, 0.6234, 0.3723], ["Si", 0.1298, 0.3752, 0.3649], ["Si", 0.1249, 0.8807, 0.3691], ["Si", 0.6297, 0.3792, 0.3739], ["Si", 0.6303, 0.8839, 0.3709], ["Si", 0.2437, 0.9984, 0.3259], ["Si", 0.2502, 0.5007, 0.3265], ["Si", 0.7476, 0.0005, 0.328], ["Si", 0.7486, 0.4994, 0.3299], ["Ge", 0.9988, 0.2454, 0.3287], ["Ge", 0.0003, 0.7498, 0.3294], ["Ge", 0.51, 0.2568, 0.3279], ["Ge", 0.5066, 0.7533, 0.3293], ["Ge", 0.1264, 0.1236, 0.2865], ["Ge", 0.3736, 0.3764, 0.2865], ["Ge", 0.1264, 0.6236, 0.2865], ["Ge", 0.3736, 0.8764, 0.2865], ["Ge", 0.6264, 0.1236, 0.2865], ["Ge", 0.8736, 0.3764, 0.2865], ["Ge", 0.6264, 0.6236, 0.2865], ["Ge", 0.8736, 0.8764, 0.2865], ["Ge", 0.0014, 0.9986, 0.2447], ["Ge", 0.2486, 0.2514, 0.2447], ["Ge", 0.0014, 0.4986, 0.2447], ["Ge", 0.2486, 0.7514, 0.2447], ["Ge", 0.5014, 0.9986, 0.2447], ["Ge", 0.7486, 0.2514, 0.2447], ["Ge", 0.5014, 0.4986, 0.2447], ["Ge", 0.7486, 0.7514, 0.2447], ["Ge", 0.3736, 0.1236, 0.2037], ["Ge", 0.3736, 0.6236, 0.2037], ["Ge", 0.8736, 0.1236, 0.2037], ["Ge", 0.8736, 0.6236, 0.2037], ["Si", 0.1264, 0.3764, 0.2037], ["Si", 0.1264, 0.8764, 0.2037], ["Si", 0.6264, 0.3764, 0.2037], ["Si", 0.6264, 0.8764, 0.2037], ["Si", 0.2486, 0.9986, 0.1637], ["Si", 0.2486, 0.4986, 0.1637], ["Si", 0.7486, 0.9986, 0.1637], ["Si", 0.7486, 0.4986, 0.1637], ["Ge", 0.0014, 0.2514, 0.1637], ["Ge", 0.0014, 0.7514, 0.1637], ["Ge", 0.5014, 0.2514, 0.1637], ["Ge", 0.5014, 0.7514, 0.1637], ["Ge", 0.1264, 0.1236, 0.1228], ["Ge", 0.3736, 0.3764, 0.1228], ["Ge", 0.1264, 0.6236, 0.1228], ["Ge", 0.3736, 0.8764, 0.1228], ["Ge", 0.6264, 0.1236, 0.1228], ["Ge", 0.8736, 0.3764, 0.1228], ["Ge", 0.6264, 0.6236, 0.1228], ["Ge", 0.8736, 0.8764, 0.1228], ["Ge", 0.0109, 0.9932, 0.0775], ["Ge", 0.2544, 0.2465, 0.08], ["Ge", 0.9982, 0.4991, 0.0809], ["Ge", 0.2509, 0.7434, 0.0841], ["Ge", 0.4969, 0.0061, 0.0783], ["Ge", 0.7515, 0.253, 0.0801], ["Ge", 0.5024, 0.4979, 0.0811], ["Ge", 0.7442, 0.7545, 0.0778], ["Ge", 0.3699, 0.1253, 0.0319], ["Ge", 0.3705, 0.6199, 0.0414], ["Ge", 0.8753, 0.125, 0.0382], ["Ge", 0.8746, 0.6242, 0.0377], ["Si", 0.1296, 0.3748, 0.0429], ["Si", 0.1586, 0.8683, 0.0385], ["Si", 0.631, 0.3852, 0.0395], ["Si", 0.6179, 0.886, 0.035], ["Si", 0.2443, 0.0803, 0.9736], ["Si", 0.2329, 0.5095, 0.0027], ["Si", 0.7315, 0.0309, 0.9956], ["Si", 0.7374, 0.5128, 0.9962], ["Ge", 0.0208, 0.2444, 0.9988], ["Ge", 0.0327, 0.7327, 0.0011], ["Ge", 0.524, 0.2493, 0.9973], ["Ge", 0.4196, 0.8078, 0.0077], ["O", 0.6758, 0.7175, 0.4529], ["O", 0.5047, 0.3006, 0.9497], ["O", 0.7812, 0.3787, 0.8789], ["Ca", 0.2627, 0.5602, 0.8613], ["Ca", 0.8335, 0.0003, 0.5941], ["O", 0.9921, 0.2999, 0.9525], ["Hf", 0.2905, 0.8352, 0.9091], ["Hf", 0.8922, 0.5966, 0.5567], ["O", 0.8643, 0.6482, 0.5013], ["O", 0.2856, 0.7561, 0.7184], ["Ca", 0.5046, 0.0845, 0.9132], ["O", 0.9335, 0.5848, 0.9036], ["Ca", 0.6622, 0.9273, 0.6854], ["O", 0.8036, 0.8543, 0.6437], ["Ca", 0.747, 0.8225, 0.5182], ["O", 0.7572, 0.2387, 0.7855], ["Ca", 0.8012, 0.4087, 0.8129], ["O", 0.3441, 0.6002, 0.8035], ["Hf", 0.3547, 0.328, 0.9105], ["O", 0.7854, 0.4182, 0.9637], ["O", 0.7031, 0.7931, 0.7328], ["O", 0.4842, 0.0918, 0.4466], ["Hf", 0.7769, 0.0056, 0.8752], ["Hf", 0.7063, 0.7494, 0.6059], ["O", 0.1305, 0.8833, 0.883], ["Ca", 0.8181, 0.2423, 0.5365], ["O", 0.0419, 0.011, 0.5783], ["O", 0.4318, 0.4732, 0.89], ["Ca", 0.9716, 0.7454, 0.6363], ["O", 0.2195, 0.1836, 0.443], ["O", 0.3758, 0.9641, 0.8819], ["O", 0.8015, 0.9909, 0.9564], ["O", 0.5343, 0.5974, 0.725], ["O", 0.5126, 0.4387, 0.6026], ["O", 0.6471, 0.8924, 0.8918], ["Ca", 0.3298, 0.0727, 0.8257], ["O", 0.3462, 0.6786, 0.5298], ["Ca", 0.0886, 0.473, 0.9326], ["O", 0.3348, 0.8675, 0.7934], ["O", 0.0264, 0.0449, 0.4562], ["O", 0.3168, 0.942, 0.5959], ["O", 0.0809, 0.8308, 0.7741], ["O", 0.6679, 0.6275, 0.8868], ["O", 0.5394, 0.732, 0.6253], ["O", 0.8072, 0.4385, 0.5436], ["O", 0.9997, 0.6562, 0.6937], ["Ca", 0.3729, 0.4863, 0.7484], ["O", 0.2275, 0.9501, 0.9548], ["Ca", 0.1855, 0.7444, 0.5652], ["O", 0.472, 0.936, 0.696], ["O", 0.0807, 0.5001, 0.453], ["Hf", 0.6809, 0.6244, 0.7597], ["Ca", 0.6271, 0.0797, 0.4912], ["Ca", 0.7221, 0.0539, 0.7678], ["O", 0.6791, 0.6143, 0.9672], ["Ca", 0.0465, 0.2629, 0.4619], ["O", 0.1785, 0.6682, 0.9123], ["Hf", 0.0077, 0.0243, 0.519], ["O", 0.2814, 0.448, 0.9637], ["Ca", 0.8083, 0.235, 0.9246], ["Ca", 0.5853, 0.2358, 0.8292], ["O", 0.8265, 0.5906, 0.6159], ["Ca", 0.0676, 0.2531, 0.8503], ["O", 0.682, 0.118, 0.706], ["Ca", 0.1499, 0.0103, 0.7474], ["Ca", 0.0274, 0.7043, 0.4733], ["O", 0.7904, 0.9575, 0.8216], ["O", 0.9011, 0.363, 0.4255], ["O", 0.4994, 0.1566, 0.5369], ["Ca", 0.9042, 0.8148, 0.7431], ["Hf", 0.0396, 0.7271, 0.8827], ["Ca", 0.0189, 0.9776, 0.9314], ["Ca", 0.7109, 0.4079, 0.605], ["Hf", 0.2081, 0.0679, 0.5802], ["O", 0.8916, 0.8423, 0.885], ["O", 0.2727, 0.4887, 0.6801], ["O", 0.4647, 0.3317, 0.7184], ["O", 0.6711, 0.9013, 0.5782], ["Ca", 0.4769, 0.6136, 0.5759], ["O", 0.7065, 0.3864, 0.669], ["Ca", 0.1825, 0.2922, 0.6796], ["Ca", 0.4731, 0.7494, 0.4778], ["Hf", 0.2245, 0.7286, 0.7827], ["O", 0.8413, 0.6722, 0.7921], ["O", 0.415, 0.2195, 0.8697], ["Ca", 0.996, 0.5513, 0.7774], ["Ca", 0.6568, 0.3376, 0.7353], ["O", 0.1944, 0.3749, 0.8872], ["O", 0.0876, 0.8639, 0.509], ["Ca", 0.8088, 0.2139, 0.6667], ["O", 0.4948, 0.5383, 0.462], ["O", 0.4122, 0.7902, 0.9569], ["Ca", 0.4118, 0.2973, 0.576], ["O", 0.9382, 0.024, 0.7522], ["Ca", 0.2844, 0.5314, 0.488], ["O", 0.5909, 0.7258, 0.8027], ["Ca", 0.1222, 0.3612, 0.5581], ["Ca", 0.4753, 0.8012, 0.7445], ["Ca", 0.3636, 0.8374, 0.6548], ["O", 0.2264, 0.0714, 0.5231], ["O", 0.8891, 0.8496, 0.433], ["O", 0.8029, 0.4952, 0.7434], ["O", 0.1208, 0.5975, 0.9901], ["O", 0.7956, 0.2028, 0.5996], ["Ca", 0.5032, 0.4678, 0.6712], ["O", 0.9299, 0.103, 0.8864], ["Hf", 0.1811, 0.6352, 0.6918], ["Ca", 0.4937, 0.6224, 0.9278], ["O", 0.9941, 0.3692, 0.8045], ["Ca", 0.2254, 0.9539, 0.4696], ["O", 0.1362, 0.1107, 0.809], ["O", 0.9778, 0.3088, 0.6929], ["O", 0.5101, 0.091, 0.7917], ["O", 0.8847, 0.7735, 0.5718], ["Ca", 0.7665, 0.7941, 0.9365], ["O", 0.5596, 0.8989, 0.5036], ["O", 0.6641, 0.6542, 0.5521], ["O", 0.1704, 0.5798, 0.7494], ["O", 0.3677, 0.3671, 0.4285], ["O", 0.2267, 0.2313, 0.6008], ["O", 0.9763, 0.7868, 0.9572], ["O", 0.6333, 0.1306, 0.9814], ["O", 0.2908, 0.3687, 0.5253], ["Ca", 0.4944, 0.9615, 0.5611], ["O", 0.6716, 0.1444, 0.883], ["O", 0.3048, 0.1709, 0.9439], ["O", 0.3968, 0.721, 0.8794], ["O", 0.3792, 0.8773, 0.425], ["O", 0.1069, 0.668, 0.8324], ["O", 0.014, 0.2125, 0.5224], ["Ca", 0.3639, 0.2125, 0.4903], ["O", 0.6154, 0.4678, 0.7941], ["O", 0.2277, 0.7264, 0.452], ["Ca", 0.0043, 0.9656, 0.8194], ["Ca", 0.8758, 0.4885, 0.6843], ["O", 0.7357, 0.239, 0.4649], ["Ca", 0.4471, 0.1275, 0.7226], ["Hf", 0.7765, 0.515, 0.9113], ["O", 0.0673, 0.5671, 0.5548], ["Ca", 0.956, 0.2295, 0.7572], ["Ca", 0.4895, 0.8575, 0.8405], ["O", 0.8338, 0.0226, 0.5224], ["O", 0.2438, 0.1378, 0.7108], ["Ca", 0.7528, 0.759, 0.8398], ["Ca", 0.6991, 0.5414, 0.4949], ["O", 0.1063, 0.1111, 0.9861], ["Ca", 0.5176, 0.5715, 0.8371], ["O", 0.1811, 0.7259, 0.6366]]}, "definitions": "The barrier for holes is the channel's valence edge less the insulator's, and that for electrons is the insulator's conduction edge less the channel's. By our own rule, the glass's valence edge passes over one filled level for every 20 anions, which in oxides usually puts it 0.2 to 0.7 eV under the highest, and with nitrogen can put it further. Its conduction edge passes over up to as many empty levels that are spread over fewer than ten atoms.", "run_times": ["r²SCAN and HSE06 on the channel's crystal in our DFT code (8 atoms): 227 s on 16 vCPUs (AMD EPYC).", "melt, quench and vibrations of the glass with PET-MAD, 6 runs (110 atoms): 959 to 2,317 s each on 4 vCPUs (AMD EPYC, Intel Xeon).", "r²SCAN relaxation of the glass in our DFT code, 6 runs (110 atoms): 158 to 1,323 s each on 16 vCPUs (AMD EPYC, Intel Xeon).", "levels of the glass in our DFT code, once with HSE06 and twice with dielectric-dependent PBE0, 6 runs (110 atoms): 441 to 880 s each on 16 vCPUs (AMD EPYC, Intel Xeon).", "melt and quench of the insulator on the channel with PET-MAD, 10 runs (236 atoms): 836 to 1,448 s each on 16 vCPUs (AMD EPYC, Intel Xeon).", "r²SCAN relaxation of the stack in our DFT code, 10 runs (236 atoms): 307 to 1,165 s each on 16 vCPUs (AMD EPYC, Intel Xeon)."]}